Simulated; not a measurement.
{"formula": "AgTe2S", "space_group": "Cm", "property": "orbital make-up of the electronic states", "method": {"name": "r²SCAN+rVV10, with Löwdin's projections of the states", "program": "our DFT code", "known_error": "In our tests on 61 crystals, our DFT code and VASP agreed within 0.05 eV on a centre and 1 point on a share nine times in ten, but another choice of orbitals often changes a share by 10 to 60% of itself, and typically moves a centre by 0.1 eV, or by 0.3 for an early metal's d and 0.7 for a metal's p."}, "notes": ["Our DFT code projects the states on free atoms' orbitals, made orthogonal by Löwdin's method, and our own script averages over energy, so counts and shares are approximate.", "A shell's centre is the mean energy of the middle 80% of its filled states, over all its element's atoms, and its marks are the means around their 10% and 90% points. Its count includes its share of the bonds, so a formally empty shell has one too.", "Energies are from the Fermi level, and states are counted down to −12 eV, or −17 for Te 5s, Te 5p and S 3p. A shell may have gaps between its marks, so its centre is a mean and needn't be a level. Weight in a distant band can pull a mark far out, and the centre too.", "Densities of states are of both spins, and are converged to about 5%, except beside narrow peaks and in dips. Those at the Fermi level are averaged over about 0.1 eV, so beside a steep edge they take in its tail.", "The rest of the states lies in shells that aren't named, such as most elements' outer s, or in no orbital, as between the atoms. Most metals' empty p shells aren't projected on, so their neighbours' counts and shares take in part of that weight.", "These states are calculated without spin–orbit coupling, which would split Te 5p."], "values": {"filled_shells": {"Ag 4d": {"electrons_per_atom": 9.7, "centre_eV": -4.37, "lower_mark_eV": -5.5, "upper_mark_eV": -2.9}, "Te 5s": {"electrons_per_atom": 1.9, "centre_eV": -11.34, "lower_mark_eV": -13.9, "upper_mark_eV": -6.5}, "Te 5p": {"electrons_per_atom": 4.0, "centre_eV": -3.21, "lower_mark_eV": -6.7, "upper_mark_eV": -0.6}, "S 3p": {"electrons_per_atom": 4.6, "centre_eV": -3.52, "lower_mark_eV": -6.2, "upper_mark_eV": -1.0}}, "states_at_the_fermi_level_per_eV_per_atom": 0.32, "mean_states_per_eV_per_atom_in_ranges_from_the_fermi_level": {"−1.5 to 0 eV": 0.6, "−0.3 to 0 eV": 0.46, "0 to 0.3 eV": 0.26, "0 to 1.5 eV": 0.38}, "shares_at_the_fermi_level_percent": {"Te 5p": 67, "S 3p": 19, "Ag 4d": 4, "Te 5s": 2, "the rest": 8}, "states_at_the_fermi_level_per_eV_per_atom_of_its_element": {"Ag 4d": 0.052, "Te 5s": 0.012, "Te 5p": 0.43, "S 3p": 0.24}}, "structure": {"cell": {"a": 7.971, "b": 3.872, "c": 7.11, "beta": 109.28}, "sites": [["Ag", "2a", 0, 0, 0], ["Te", "2a", 0.2708, 0, 0.7707], ["Te", "2a", 0.5169, 0, 0.4714], ["S", "2a", 0.6566, 0, 0.2173]], "relaxed_in": "r²SCAN+rVV10", "starting_structure": "a calculated one from the Alexandria database"}, "ground_state": {"method": "r²SCAN+rVV10", "program": "our DFT code", "energy_above_hull_meV_per_atom": 85, "magnetic_order": "none"}, "notes_on_the_results": {"notes": ["Within 1.5 eV of the Fermi level the density of states, per eV and atom and averaged over about 0.1 eV, is highest (0.83) at −1.15 eV. Within 1.5 eV of the Fermi level it is lowest (0.24) at +0.25 eV."]}, "run_times": {"this_property": ["Our DFT code, r²SCAN+rVV10 single point with density of states (4 atoms, 600 k-points, 3,610-point k-mesh for the density of states): 53 s on 16 vCPUs (Intel Xeon)."]}}